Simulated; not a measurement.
{"material": "amorphous B₃₅Si₃₃Al₃₂ oxynitride with 38% N", "family": "silicate glasses and oxynitrides", "design": {"base": "Si", "second": "Al", "second_percent": 32, "third": "B", "third_percent": 35, "fourth": null, "fourth_percent": 0, "nitrogen": 38}, "nominal_atomic_percent": {"Al": 13.34, "B": 14.59, "N": 22.16, "O": 36.16, "Si": 13.75}, "method": "One cell of this glass, which learned potentials quenched from the melt and DFT then relaxed. One cell's values scatter about the glass's. Springs kept the hot anions from pairing. So fast a quench leaves more disorder than a real glass has, and the composition may really crystallise or unmix. VASP then calculated the cells in r²SCAN+rVV10 at one k-point, without spin. A cell counts as relaxed if no force is over 0.15 eV/Å. A learned potential proposes how the ions follow a strain or a field, and directions in which it slides are pinned. That can leave one cell's modulus a fifth too high. The moduli are Voigt's averages, an upper bound. Neighbours are counted within 1.32 times the cation's usual distance to its three nearest anions, and their means are over the cations. The mean bond length averages each kind of bond's median. The formation energy is from the elements' crystals and molecules, whose runs had their own cutoff and k-meshes, with no correction. The electrons' responses are plain r²SCAN's. The spectrum is of independent electrons on a finer mesh, with the empty bands raised by HSE06's shift. Tauc's line is fitted where α is 30,000 to 200,000 per cm, and no gap is given where it ends well below the cells' lowest transitions. The index is at 633 nm, from ε∞ in a finite field, with that spectrum's dispersion.", "check_against_measurements": {"summary": "Against measurements on dense films and bulk glasses of oxides and oxynitrides, this method's mean error, and its root-mean-square error in a change, were: density 1% low and 5% (45 cases); Young's modulus 18% low and 21% (29 cases); index 1% high and 3% (34 cases); dielectric constant κ 3% low and 37% (76 cases); Tauc gap 13% low and 23% (31 cases, and 1 with no value). Over amorphous materials of all sorts, they were 1% high and 2% for 50 bond lengths, and 1% high and 13% for 53 coordination numbers. No formation energy or thermal conductivity was compared.", "properties": {"density": {"bar": "met", "least_change_taken_as_resolved": "12%"}, "Young's modulus": {"bar": "missed, with an error in a change of 21% (23% among films), against a bar of 11% and 64% for predicting no change", "least_change_taken_as_resolved": "26%"}, "refractive index": {"bar": "missed, with an error in a change of 4.1% among films, against a bar of 3.5% and 19% for predicting no change", "least_change_taken_as_resolved": "7%"}, "dielectric constant κ": {"bar": "missed, with an error in a change of 37% (45% among films), against a bar of 15% and 90% for predicting no change", "least_change_taken_as_resolved": "57%"}, "Tauc gap": {"bar": "missed, with an error in a change of 23%, against a bar of 9% and 39% for predicting no change", "least_change_taken_as_resolved": "26%"}, "mean bond length": {"bar": "missed, with an error in a change of 2.7% among films, against a bar of 2% and 22% for predicting no change", "least_change_taken_as_resolved": "4%"}, "mean coordination number": {"bar": "missed, with an error in a change of 13% (15% among films), against a bar of 10% and 69% for predicting no change", "least_change_taken_as_resolved": "17%"}}}, "caution": "Some of these results are doubtful; see the notes after them.", "atoms_in_the_cell": {"Al": 14, "B": 15, "N": 23, "O": 37, "Si": 14}, "density_g_per_cm3": 2.655, "youngs_modulus_gpa": 120.193, "mean_coordination": 3.86, "mean_bond_length_angstrom": 1.69, "formation_energy_ev_per_atom": -2.116, "static_dielectric_constant": 6.943, "refractive_index": 1.731, "tauc_gap_ev": 5.629, "bulk_modulus_gpa": 77.003, "shear_modulus_gpa": 48.471, "electronic_dielectric_constant": 2.938, "hse06_gap_between_levels_at_gamma_ev": 5.265, "failures": [], "structure_from_the_learned_potential": {"cubic_cell_side_angstrom": 10.518, "positions_angstrom": {"Al": [[3.035, 7.881, 5.896], [4.215, 10.258, 2.381], [0.921, 1.784, 4.567], [5.72, 9.701, 5.195], [0.617, 1.775, 7.699], [10.119, 3.243, 2.46], [7.557, 3.371, 8.376], [5.363, 0.823, 8.541], [1.187, 6.64, 8.483], [8.558, 0.203, 1.152], [5.013, 2.046, 3.375], [1.876, 4.104, 6.614], [2.977, 5.343, 3.263], [0.603, 3.769, 9.661]], "B": [[9.533, 10.386, 3.589], [10.054, 4.92, 7.739], [6.512, 2.745, 4.916], [5.978, 8.413, 2.367], [4.636, 1.797, 6.396], [1.029, 9.337, 4.389], [3.514, 6.114, 8.175], [2.011, 0.092, 6.118], [5.239, 5.24, 7.843], [4.312, 2.431, 0.384], [3.218, 4.968, 0.058], [9.383, 7.273, 5.366], [4.116, 3.841, 4.82], [1.458, 4.989, 1.629], [9.273, 6.125, 9.954]], "N": [[5.147, 9.104, 1.417], [4.903, 6.586, 8.272], [8.014, 5.624, 10.411], [1.808, 3.204, 8.315], [3.82, 3.68, 10.209], [0.158, 0.029, 4.244], [7.568, 2.446, 5.781], [2.806, 5.345, 1.363], [10.285, 5.421, 9.144], [9.306, 7.502, 10.4], [6.625, 2.898, 3.511], [3.828, 4.736, 7.547], [7.478, 10.016, 6.116], [4.957, 2.729, 5.323], [1.017, 5.306, 2.958], [3.991, 1.966, 1.807], [10.027, 10.122, 0.153], [4.551, 4.552, 3.665], [7.163, 7.579, 2.019], [5.855, 8.343, 3.841], [1.975, 9.287, 5.45], [9.099, 3.994, 7.292], [5.248, 9.555, 8.875]], "O": [[7.023, 1.535, 8.123], [6.296, 4.449, 7.903], [5.068, 0.328, 3.813], [0.611, 2.826, 6.106], [1.504, 0.327, 7.357], [2.412, 1.164, 5.332], [5.112, 0.551, 6.442], [0.696, 4.059, 0.896], [9.683, 1.718, 1.403], [9.421, 1.406, 6.852], [6.98, 7.787, 7.386], [8.713, 4.104, 1.969], [4.912, 1.536, 10.115], [8.431, 7.685, 4.504], [9.778, 2.772, 4.242], [2.781, 4.032, 5.098], [4.681, 8.508, 6.351], [0.702, 5.372, 7.07], [1.349, 2.359, 2.909], [10.325, 6.373, 4.99], [8.489, 10.283, 2.884], [9.43, 7.835, 6.587], [0.728, 8.273, 3.526], [2.502, 10.462, 2.503], [4.242, 2.135, 7.728], [2.563, 6.719, 4.486], [7.726, 3.097, 10.104], [10.364, 2.097, 9.379], [2.62, 6.989, 7.406], [0.761, 8.251, 8.9], [1.686, 1.433, 0.468], [8.886, 9.432, 8.424], [7.11, 10.444, 0.303], [6.97, 5.621, 3.91], [6.223, 4.516, 1.454], [6.631, 7.911, 10.063], [2.712, 5.843, 9.484]], "Si": [[5.969, 9.347, 10.431], [7.692, 4.214, 0.737], [7.779, 1.029, 6.727], [0.118, 1.129, 0.174], [9.296, 2.91, 5.881], [9.946, 8.843, 9.566], [5.459, 8.147, 7.861], [7.142, 7.219, 3.681], [8.195, 8.801, 7.102], [2.341, 1.45, 1.955], [0.943, 6.701, 3.908], [3.472, 3.393, 8.539], [6.173, 4.472, 3.076], [7.703, 7.188, 0.478]]}}, "structure_relaxed_by_dft": {"cubic_cell_side_angstrom": 10.492, "positions_angstrom": {"Al": [[3.038, 7.855, 5.891], [4.171, 10.184, 2.402], [0.96, 1.816, 4.558], [5.697, 9.651, 5.197], [0.613, 1.764, 7.685], [10.125, 3.312, 2.456], [7.54, 3.36, 8.345], [5.323, 0.812, 8.465], [1.199, 6.638, 8.472], [8.534, 0.25, 1.177], [5.022, 2.005, 3.337], [1.899, 4.109, 6.59], [2.961, 5.317, 3.278], [0.59, 3.775, 9.627]], "B": [[9.515, 10.401, 3.626], [10.029, 4.936, 7.696], [6.505, 2.718, 4.882], [5.934, 8.369, 2.359], [4.568, 1.763, 6.332], [1.03, 9.327, 4.399], [3.511, 6.101, 8.152], [2.043, 0.092, 6.117], [5.222, 5.202, 7.799], [4.313, 2.411, 0.362], [3.237, 4.96, 0.067], [9.34, 7.23, 5.366], [4.117, 3.823, 4.783], [1.476, 4.992, 1.619], [9.239, 6.122, 9.918]], "N": [[5.094, 9.053, 1.409], [4.906, 6.537, 8.27], [7.967, 5.619, 10.342], [1.788, 3.194, 8.301], [3.836, 3.673, 10.174], [0.176, 0.059, 4.277], [7.565, 2.416, 5.739], [2.832, 5.333, 1.377], [10.255, 5.432, 9.104], [9.285, 7.495, 10.395], [6.616, 2.881, 3.476], [3.787, 4.713, 7.498], [7.468, 9.971, 6.106], [4.942, 2.696, 5.279], [0.981, 5.29, 2.935], [3.998, 1.948, 1.787], [9.999, 10.121, 0.182], [4.563, 4.586, 3.675], [7.137, 7.545, 2.018], [5.811, 8.295, 3.836], [2.006, 9.274, 5.435], [9.073, 4.005, 7.257], [5.228, 9.526, 8.852]], "O": [[6.989, 1.531, 8.088], [6.261, 4.387, 7.826], [5.05, 0.304, 3.806], [0.621, 2.819, 6.099], [1.53, 0.328, 7.356], [2.454, 1.187, 5.342], [5.079, 0.521, 6.419], [0.716, 4.058, 0.874], [9.676, 1.752, 1.425], [9.411, 1.407, 6.843], [6.991, 7.741, 7.396], [8.704, 4.142, 1.937], [4.88, 1.5, 10.056], [8.377, 7.687, 4.535], [9.779, 2.814, 4.222], [2.758, 4.001, 5.041], [4.695, 8.45, 6.352], [0.726, 5.373, 7.047], [1.379, 2.388, 2.9], [10.234, 6.298, 4.952], [8.472, 10.311, 2.911], [9.432, 7.793, 6.589], [0.676, 8.251, 3.56], [2.468, 10.444, 2.502], [4.194, 2.118, 7.677], [2.522, 6.692, 4.496], [7.695, 3.077, 10.075], [10.315, 2.108, 9.353], [2.628, 6.995, 7.403], [0.78, 8.244, 8.913], [1.687, 1.452, 0.453], [8.88, 9.42, 8.417], [7.078, 10.436, 0.35], [6.998, 5.585, 3.909], [6.199, 4.519, 1.442], [6.61, 7.915, 10.043], [2.708, 5.822, 9.467]], "Si": [[5.935, 9.348, 10.42], [7.665, 4.219, 0.717], [7.771, 1.015, 6.71], [0.113, 1.154, 0.181], [9.284, 2.915, 5.856], [9.935, 8.839, 9.574], [5.465, 8.099, 7.874], [7.118, 7.189, 3.68], [8.194, 8.771, 7.1], [2.347, 1.462, 1.939], [0.904, 6.669, 3.905], [3.449, 3.371, 8.515], [6.168, 4.459, 3.067], [7.682, 7.177, 0.471]]}}, "notes_on_the_results": {"known_limit": "Over the 6 cells of amorphous B₃₅Si₃₃Al₃₂ oxynitride with 38% N, 7 of the 90 B atoms have only two neighbours. The learned potential's fast quench often leaves such atoms, so boron's coordination here, and the properties that depend on it, needn't be a real glass's."}, "run_times": ["melt and quench on the learned potential PET-MAD-S 1.6 (with VASP's single points, to correct its pressure), 6 runs (101 to 103 atoms): 6,675 to 7,029 s each on 4 vCPUs (AMD EPYC).", "r²SCAN+rVV10 relaxation in VASP, 6 runs (101 to 103 atoms): 167 to 376 s each on 16 vCPUs (AMD EPYC, Intel Xeon).", "r²SCAN response to a field in VASP, 4 runs (101 to 103 atoms): 424 to 945 s each on 16 vCPUs (AMD EPYC, Intel Xeon).", "r²SCAN+rVV10 force constants in VASP, 4 runs (101 to 103 atoms): 546 to 2,680 s each on 16 vCPUs (AMD EPYC).", "r²SCAN+rVV10 elastic constants in VASP, 6 runs (101 to 103 atoms): 547 to 802 s each on 16 vCPUs (AMD EPYC, Intel Xeon).", "HSE06 levels in VASP, 4 runs (101 to 103 atoms): 81 to 125 s each on 16 vCPUs (AMD EPYC).", "r²SCAN optical spectrum in VASP, 4 runs (101 to 103 atoms): 301 to 633 s each on 16 vCPUs (AMD EPYC, Intel Xeon)."]}